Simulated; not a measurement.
{"formula": "Pd2PtSn8", "space_group": "P-1", "property": "relaxed structure and formation energy", "method": {"name": "r²SCAN", "program": "dft", "known_error": "On alloys and other crystals with few anions or none in our tests, it missed measured formation enthalpies by 0.05 eV per atom and volumes by 1.5% on average. Its competing phases and elements may have used any of our builds. Put on one zero, their energies agreed within 0.13 meV per atom in nine of ten, but about one magnetic run in fifty ended in another state."}, "notes": ["The values with spin–orbit coupling rest on a further run, with no atom moved. All the others leave it out.", "The hull is built from a list of measured and predicted phases of these elements, in the same method. Most of those were relaxed by a learned potential and then loosely by DFT, which in a few left the potential's cell as it was.", "In our tests the cohesive energies of 22 transition metals missed by 0.4 eV per atom on average, and a compound carries its elements' errors in proportion.", "The states at the Fermi level are averaged over about 0.1 eV.", "A label such as Sn1 counts that element's sites, in the structure's order.", "The formation energy is relative to fcc Pd (ferromagnetic in r²SCAN, unlike the real metal; the moments lower that metal by about 10 meV per Pd atom), fcc Pt and grey Sn.", "Our list of phases has no other structure of this formula, so none was compared.", "r²SCAN puts grey tin, the reference for Sn, about 0.1 eV per atom too far below white tin, the metal (against the real difference in Mehl et al., arXiv:2010.07168). So a metal's formation energy can be about 0.1 eV too high for each Sn atom, as our fit to measured intermetallics also finds, with a wide scatter. That changes its energy above the hull only where elemental Sn is a competing phase."], "structure": {"cell": {"a": 5.273, "b": 6.796, "c": 8.319, "alpha": 73.66, "beta": 89.14, "gamma": 73.04}, "sites": [["Pd", "2i", 0.1868, 0.4148, 0.393], ["Pt", "1a", 0, 0, 0], ["Sn", "2i", 0.1983, 0.1127, 0.2408], ["Sn", "2i", 0.2393, 0.2105, 0.7522], ["Sn", "2i", 0.2723, 0.716, 0.5416], ["Sn", "2i", 0.3754, 0.6187, 0.1127]], "relaxed_in": "r²SCAN", "before_relaxation": {"source": "a calculated one from the Alexandria database", "space_group": "P-1", "cell": {"a": 5.347, "b": 6.371, "c": 8.631, "alpha": 72.89, "beta": 88.95, "gamma": 76.11}, "sites": [["Pd", "2i", 0.1795, 0.4303, 0.3934], ["Pt", "1a", 0, 0, 0], ["Sn", "2i", 0.207, 0.1416, 0.2182], ["Sn", "2i", 0.2373, 0.1837, 0.7296], ["Sn", "2i", 0.2814, 0.7417, 0.5499], ["Sn", "2i", 0.392, 0.63, 0.1118]]}}, "values": {"formation_energy_eV_per_atom": -0.19, "energy_above_hull_meV_per_atom": 114, "cohesive_energy_eV_per_atom": 3.82, "band_gap_eV": 0.0, "states_at_fermi_level_per_eV_per_atom": 0.47, "unenhanced_sommerfeld_coefficient_mJ_per_K2_per_mol_of_atoms": 1.11, "density_g_per_cm3": 8.26, "volume_Å3_per_atom": 24.81, "magnetic_order": "none", "formation_energy_with_spin_orbit_eV_per_atom": -0.182, "band_gap_with_spin_orbit_eV": 0.0, "states_at_fermi_level_with_spin_orbit_per_eV_per_atom": 0.47, "dimensions_of_bonding": 3, "is_polar": false, "nearest_neighbours_Å": {"Pt–Sn": 2.66, "Pd–Sn": 2.69}, "neighbours": {"Pd": "7 Sn at 2.69 to 2.90 Å and 1 Pd at 2.85 Å", "Pt": "6 Sn (2 at 2.66 and 4 at 2.68 Å) [octahedron, angles 79 to 101°]", "Sn1": "1 Pt at 2.66 Å, 1 Pd at 2.69 Å (Pt–Sn–Pd 149°) and 3 Sn (1 at 3.05, 1 at 3.12 and 1 at 3.19 Å)", "Sn2": "1 Pt at 2.68 Å, 2 Pd at 2.83 and 2.90 Å and 7 Sn at 2.99 to 3.61 Å", "Sn3": "3 Pd (1 at 2.74 and 2 at 2.81 Å) and 7 Sn at 3.05 to 3.57 Å", "Sn4": "1 Pt at 2.68 Å, 1 Pd at 2.69 Å and 4 Sn at 2.87 to 3.40 Å"}, "lowest_mixture_of_other_formulas": [{"formula": "Pd4PtSn10", "space_group": "R-3m", "share_of_atoms": 0.682, "formation_energy_eV_per_atom": -0.358, "structure_is_by_analogy": true}, {"formula": "Sn", "share_of_atoms": 0.182}, {"formula": "PtSn2", "space_group": "Fm-3m", "share_of_atoms": 0.136, "formation_energy_eV_per_atom": -0.438, "structure_is_from": "the Materials Project"}], "energy_above_that_mixture_meV_per_atom": 114}, "notes_on_the_results": {"notes": ["DFT reaches this structure both by itself and after a learned potential has taken the relaxation's first steps. No distortion of lower symmetry was looked for, except any that an order of spins or orbitals brings, so the crystal may be unstable against one.", "No moments survive from a start with parallel spins."]}, "run_times": {"relaxation_and_ground_state": ["The learned potential PET-MAD, first guess at the structure, which DFT may not use (11 atoms): 8 s on 4 vCPUs (AMD EPYC).", "r²SCAN single point, 2 runs (11 atoms, spin-polarised): 34 s (40 k-points) and 39 s (48 k-points) on 4 vCPUs (Intel Xeon).", "r²SCAN single point, 3 runs (11 atoms): from 6 s (140 k-points, light settings) to 31 s (336 k-points) on 16 vCPUs (Intel Xeon), summing to 49 s.", "r²SCAN relaxation, 3 runs (11 atoms): from 11 s (60 k-points, 4 steps) to 26 s (60 k-points, 7 steps) on 16 vCPUs (Intel Xeon), summing to 63 s.", "r²SCAN single point with band energies (11 atoms, 192 k-points, bands at 445 k-points): 51 s on 16 vCPUs (Intel Xeon).", "r²SCAN single point with density of states (11 atoms, 72 k-points, 576-point k-mesh for the density of states): 17 s on 16 vCPUs (Intel Xeon).", "r²SCAN+SOC single point with density of states (11 atoms, 72 k-points, 576-point k-mesh for the density of states): 57 s on 16 vCPUs (Intel Xeon).", "Together these used 69 vCPU-minutes."]}}